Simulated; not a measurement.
{"formula": "BaIn2Sn3", "space_group": "C2/m", "property": "orbital make-up of the electronic states", "method": {"name": "r²SCAN, with Löwdin's projections of the states", "program": "our DFT code", "known_error": "In our tests on 61 crystals, our DFT code and VASP agreed within 0.05 eV on a centre and 1 point on a share nine times in ten, but another choice of orbitals often changes a share by 10 to 60% of itself, and typically moves a centre by 0.1 eV, or by 0.3 for an early metal's d and 0.7 for a metal's p."}, "notes": ["Our DFT code projects the states on free atoms' orbitals, made orthogonal by Löwdin's method, and our own script averages over energy, so counts and shares are approximate.", "A shell's centre is the mean energy of the middle 80% of its filled states, over all its element's atoms, and its marks are the means around their 10% and 90% points. Its count includes its share of the bonds, so a formally empty shell has one too.", "Energies are from the Fermi level, and states are counted down to −17 eV. A shell may have gaps between its marks, so its centre is a mean and needn't be a level. Weight in a distant band can pull a mark far out, and the centre too.", "Densities of states are of both spins, and are converged to about 5%, except beside narrow peaks and in dips. Those at the Fermi level are averaged over about 0.1 eV, so beside a steep edge they take in its tail.", "The rest of the states lies in shells that aren't named, such as most elements' outer s, or in no orbital, as between the atoms. Most metals' empty p shells aren't projected on, so their neighbours' counts and shares take in part of that weight.", "The empty d shell of Ba is projected on for the shares, and not for the counts.", "The d shell of Ba is wide enough to take in part of the neighbours' states, so its weight at the Fermi level can be too high.", "These states are calculated without spin–orbit coupling, which would split Ba 5p, In 5p and Sn 5p.", "The remaining notes are on the crystal's structure and ground state.", "r²SCAN puts grey tin, the reference for Sn, about 0.1 eV per atom too far below white tin, the metal (against the real difference in Mehl et al., arXiv:2010.07168). So a metal's formation energy can be about 0.1 eV too high for each Sn atom, as our fit to measured intermetallics also finds, with a wide scatter. That changes its energy above the hull only where elemental Sn is a competing phase."], "values": {"filled_shells": {"Ba 5p": {"electrons_per_atom": 6.0, "centre_eV": -14.34, "lower_mark_eV": -14.4, "upper_mark_eV": -14.1}, "In 5s": {"electrons_per_atom": 1.4, "centre_eV": -5.15, "lower_mark_eV": -8.6, "upper_mark_eV": -1.4}, "In 5p": {"electrons_per_atom": 2.0, "centre_eV": -3.29, "lower_mark_eV": -8.7, "upper_mark_eV": -0.6}, "Sn 5s": {"electrons_per_atom": 1.5, "centre_eV": -6.98, "lower_mark_eV": -9.7, "upper_mark_eV": -2.4}, "Sn 5p": {"electrons_per_atom": 2.6, "centre_eV": -2.87, "lower_mark_eV": -7.4, "upper_mark_eV": -0.7}}, "states_at_the_fermi_level_per_eV_per_atom": 0.41, "mean_states_per_eV_per_atom_in_ranges_from_the_fermi_level": {"−1.5 to 0 eV": 0.46, "−0.3 to 0 eV": 0.4, "0 to 0.3 eV": 0.48, "0 to 1.5 eV": 0.51}, "shares_at_the_fermi_level_percent": {"Sn 5p": 44, "In 5p": 22, "Ba 5d": 13, "In 5s": 8, "Sn 5s": 8, "the rest": 4}, "states_at_the_fermi_level_per_eV_per_atom_of_its_element": {"Ba 5d": 0.32, "In 5s": 0.1, "In 5p": 0.27, "Sn 5s": 0.068, "Sn 5p": 0.36}}, "structure": {"cell": {"a": 18.059, "b": 5.336, "c": 7.844, "beta": 105.46}, "sites": [["Ba", "4i", 0.1188, 0, 0.1863], ["In", "4i", 0.2317, 0, 0.6465], ["In", "4i", 0.4692, 0, 0.1721], ["Sn", "4i", 0.0606, 0, 0.6668], ["Sn", "4i", 0.2936, 0, 0.0408], ["Sn", "4i", 0.3634, 0, 0.4595]], "relaxed_in": "r²SCAN", "starting_structure": "a calculated one from the Alexandria database"}, "ground_state": {"method": "r²SCAN", "program": "our DFT code", "energy_above_hull_meV_per_atom": 89, "magnetic_order": "none"}, "notes_on_the_results": {"notes": ["Within 1.5 eV of the Fermi level the density of states, per eV and atom and averaged over about 0.1 eV, is highest (0.60) at +1.30 eV. Within 1.5 eV of the Fermi level it is lowest (0.37) at −0.40 eV."]}, "run_times": {"this_property": ["Our DFT code, r²SCAN single point with density of states, 2 runs (12 atoms, 245 k-points, 1,521-point k-mesh for the density of states): 96 s each on 16 vCPUs (AMD EPYC).", "Of these, the runs added for the analysis of the shells (methods run: r²SCAN) used 26 vCPU-minutes.", "Of these, the runs added for the analysis of the Fermi level (methods run: r²SCAN) used 26 vCPU-minutes.", "A calculation may also rest on runs that weren't added for it."]}}